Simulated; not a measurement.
{"formula": "Sr2CoCuN", "space_group": "P4/mmm", "property": "Bader charges", "method": {"name": "r²SCAN, with Bader's analysis of the density", "program": "our DFT code", "known_error": "In our tests on over 100 crystals, our DFT code's and VASP's mean charges of an element differed by 0.01 e in the median, and by about 0.3 e at most, in perchlorates, where our DFT code's match a calculation with all the electrons."}, "notes": ["A Bader charge is not an oxidation state: in a salt it's usually smaller, and in an alloy it also counts how the atoms share the space.", "Our own script averages the atoms' charges, and gives any maximum of the density on a bond between two like atoms of a non-metal or metalloid to those atoms.", "Electrons between the atoms, as in an electride, count as an atom's unless the density has a maximum there.", "The remaining notes are on the crystal's structure and ground state.", "r²SCAN can give a metal moments that are too large, or that the real one lacks, and can choose the wrong order.", "r²SCAN puts the magnetic metals Cr, Fe and Co too low in energy beside many of their compounds, so this crystal's energy above the hull may be too high."], "values": {"mean_charges_e": {"Sr": 1.31, "Co": 0.02, "Cu": -1.09, "N": -1.54}, "mean_basin_volumes_Å3": {"Sr": 19.1, "Co": 19.7, "Cu": 29.8, "N": 14.2}}, "structure": {"cell": {"a": 5.358, "c": 3.553}, "sites": [["Sr", "2e", 0, 0.5, 0.5], ["Co", "1a", 0, 0, 0], ["Cu", "1c", 0.5, 0.5, 0], ["N", "1b", 0, 0, 0.5]], "relaxed_in": "r²SCAN", "starting_structure": "a calculated one from the Alexandria database"}, "ground_state": {"method": "r²SCAN", "program": "our DFT code", "energy_above_hull_meV_per_atom": 105, "magnetic_order": "antiferromagnetic"}, "run_times": {"this_property": ["Our DFT code, r²SCAN single point with Bader charges (10 atoms, 512 k-points, spin-polarised): 27 s on 16 vCPUs (AMD EPYC)."]}}